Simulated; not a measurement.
{"material": "amorphous Al₅₂Si₄₈ oxide", "family": "silicate glasses and oxynitrides", "design": {"base": "Si", "second": "Al", "second_percent": 52, "third": null, "third_percent": 0, "fourth": null, "fourth_percent": 0, "nitrogen": 0}, "nominal_atomic_percent": {"Al": 18.98, "O": 63.5, "Si": 17.52}, "method": "One cell of this glass, which learned potentials quenched from the melt and DFT then relaxed. One cell's values scatter about the glass's. Springs kept the hot anions from pairing. So fast a quench leaves more disorder than a real glass has, and the composition may really crystallise or unmix. VASP then calculated the cells in r²SCAN+rVV10 at one k-point, without spin. A cell counts as relaxed if no force is over 0.15 eV/Å. A learned potential proposes how the ions follow a strain or a field, and directions in which it slides are pinned. That can leave one cell's modulus a fifth too high. The moduli are Voigt's averages, an upper bound. Neighbours are counted within 1.32 times the cation's usual distance to its three nearest anions, and their means are over the cations. The mean bond length averages each kind of bond's median. The formation energy is from the elements' crystals and molecules, whose runs had their own cutoff and k-meshes, with no correction. The electrons' responses are plain r²SCAN's. The spectrum is of independent electrons on a finer mesh, with the empty bands raised by HSE06's shift. Tauc's line is fitted where α is 30,000 to 200,000 per cm, and no gap is given where it ends well below the cells' lowest transitions. The index is at 633 nm, from ε∞ in a finite field, with that spectrum's dispersion.", "check_against_measurements": {"summary": "Against measurements on dense films and bulk glasses of oxides and oxynitrides, this method's mean error, and its root-mean-square error in a change, were: density 1% low and 5% (45 cases); Young's modulus 18% low and 21% (29 cases); index 1% high and 3% (34 cases); dielectric constant κ 3% low and 37% (76 cases); Tauc gap 13% low and 23% (31 cases, and 1 with no value). Over amorphous materials of all sorts, they were 1% high and 2% for 50 bond lengths, and 1% high and 13% for 53 coordination numbers. No formation energy or thermal conductivity was compared.", "properties": {"density": {"bar": "met", "least_change_taken_as_resolved": "12%"}, "Young's modulus": {"bar": "missed, with an error in a change of 21% (23% among films), against a bar of 11% and 64% for predicting no change", "least_change_taken_as_resolved": "26%"}, "refractive index": {"bar": "missed, with an error in a change of 4.1% among films, against a bar of 3.5% and 19% for predicting no change", "least_change_taken_as_resolved": "7%"}, "dielectric constant κ": {"bar": "missed, with an error in a change of 37% (45% among films), against a bar of 15% and 90% for predicting no change", "least_change_taken_as_resolved": "57%"}, "Tauc gap": {"bar": "missed, with an error in a change of 23%, against a bar of 9% and 39% for predicting no change", "least_change_taken_as_resolved": "26%"}, "mean bond length": {"bar": "missed, with an error in a change of 2.7% among films, against a bar of 2% and 22% for predicting no change", "least_change_taken_as_resolved": "4%"}, "mean coordination number": {"bar": "missed, with an error in a change of 13% (15% among films), against a bar of 10% and 69% for predicting no change", "least_change_taken_as_resolved": "17%"}}}, "atoms_in_the_cell": {"Al": 20, "O": 66, "Si": 18}, "density_g_per_cm3": 2.637, "youngs_modulus_gpa": 102.748, "mean_coordination": 4.184, "mean_bond_length_angstrom": 1.714, "formation_energy_ev_per_atom": -3.052, "static_dielectric_constant": 6.214, "refractive_index": 1.565, "tauc_gap_ev": 6.325, "bulk_modulus_gpa": 72.62, "shear_modulus_gpa": 40.638, "electronic_dielectric_constant": 2.418, "hse06_gap_between_levels_at_gamma_ev": 5.872, "failures": [], "structure_from_the_learned_potential": {"cubic_cell_side_angstrom": 11.013, "positions_angstrom": {"Al": [[9.636, 9.704, 2.14], [4.699, 2.032, 7.861], [4.182, 3.903, 1.511], [10.354, 7.43, 6.314], [5.451, 5.03, 3.682], [5.084, 1.515, 10.794], [6.754, 3.002, 1.529], [8.772, 5.496, 10.984], [5.438, 0.01, 5.69], [2.648, 1.267, 1.525], [7.416, 8.836, 6.772], [2.52, 2.965, 9.878], [3.263, 9.58, 3.521], [1.612, 9.836, 1.605], [4.902, 8.449, 7.701], [7.388, 2.511, 4.767], [0.908, 9.253, 7.48], [0.463, 10.245, 4.636], [2.089, 3.377, 6.654], [4.794, 7.205, 2.013]], "O": [[4.083, 0.894, 6.635], [3.14, 10.819, 2.285], [1.194, 4.493, 3.7], [8.375, 9.976, 7.582], [8.891, 7.341, 7.268], [7.899, 6.193, 9.662], [7.529, 5.117, 7.304], [4.951, 5.124, 7.127], [2.554, 9.798, 7.355], [10.185, 2.614, 1.823], [0.844, 2.835, 9.649], [9.636, 4.782, 3.321], [5.788, 9.705, 6.783], [10.848, 9.876, 8.641], [1.514, 0.277, 5.566], [0.313, 5.05, 8.355], [10.721, 6.133, 5.281], [6.065, 2.827, 7.156], [5.255, 8.701, 0.788], [8.647, 8.509, 2.817], [9.574, 6.782, 0.788], [0.793, 7.433, 7.495], [6.489, 1.055, 4.914], [8.046, 4.352, 1.25], [3.836, 7.464, 6.734], [2.871, 2.862, 2.365], [2.764, 2.954, 5.097], [5.533, 3.484, 2.764], [0.032, 8.875, 1.334], [8.994, 0.433, 9.682], [5.245, 1.142, 9.176], [9.547, 3.177, 8.233], [9.532, 0.258, 1.278], [10.937, 9.089, 5.892], [8.868, 2.669, 5.67], [3.224, 1.735, 10.942], [1.201, 6.557, 0.414], [0.435, 2.984, 6.486], [10.325, 10.896, 3.405], [7.926, 2.69, 3.046], [4.189, 5.646, 4.725], [1.485, 9.449, 3.45], [4.467, 5.505, 2.136], [3.796, 6.975, 0.197], [10.059, 0.871, 7.214], [3.904, 10.236, 4.999], [9.991, 4.405, 10.519], [7.465, 1.756, 0.446], [6.331, 9.6, 2.897], [0.844, 1.841, 3.477], [7.419, 8.382, 5.088], [2.501, 6.258, 9.164], [3.711, 8.09, 2.935], [4.38, 8.811, 9.291], [6.342, 6.951, 3.033], [2.932, 4.431, 11.004], [7.524, 10.1, 0.509], [0.983, 0.565, 1.324], [0.286, 6.757, 2.828], [6.527, 7.582, 7.817], [2.565, 9.289, 0.22], [6.527, 4.209, 5.029], [5.312, 0.344, 1.05], [3.123, 2.943, 8.145], [2.36, 5.284, 6.736], [5.351, 3.172, 0.368]], "Si": [[1.472, 6.039, 7.955], [8.354, 0.478, 0.125], [2.9, 10.852, 6.198], [7.206, 8.303, 3.515], [3.893, 5.96, 6.237], [10.799, 1.175, 2.326], [2.55, 6.012, 10.764], [7.74, 6.494, 8.113], [1.894, 3.044, 3.753], [3.913, 8.595, 10.764], [11.002, 7.188, 1.309], [10.981, 5.539, 3.83], [10.648, 3.804, 9.226], [9.073, 3.641, 2.372], [6.115, 10.025, 1.337], [9.548, 10.78, 8.287], [6.288, 4.322, 6.673], [9.954, 2.445, 6.826]]}}, "structure_relaxed_by_dft": {"cubic_cell_side_angstrom": 10.978, "positions_angstrom": {"Al": [[9.595, 9.678, 2.137], [4.701, 2.016, 7.847], [4.164, 3.882, 1.508], [10.321, 7.413, 6.305], [5.447, 5.031, 3.654], [5.08, 1.506, 10.764], [6.735, 2.993, 1.52], [8.725, 5.484, 10.956], [5.415, 0.013, 5.652], [2.65, 1.253, 1.522], [7.395, 8.801, 6.749], [2.511, 2.947, 9.849], [3.239, 9.538, 3.517], [1.601, 9.803, 1.594], [4.882, 8.429, 7.663], [7.366, 2.505, 4.737], [0.907, 9.228, 7.462], [0.442, 10.231, 4.632], [2.1, 3.358, 6.633], [4.756, 7.17, 1.989]], "O": [[4.08, 0.897, 6.619], [3.136, 10.771, 2.279], [1.215, 4.492, 3.69], [8.338, 9.965, 7.538], [8.864, 7.334, 7.266], [7.841, 6.178, 9.645], [7.518, 5.105, 7.273], [4.939, 5.11, 7.11], [2.554, 9.774, 7.351], [10.167, 2.626, 1.796], [0.838, 2.818, 9.612], [9.614, 4.771, 3.319], [5.772, 9.674, 6.742], [10.806, 9.836, 8.626], [1.5, 0.291, 5.562], [0.296, 5.047, 8.339], [10.698, 6.112, 5.284], [6.058, 2.811, 7.132], [5.237, 8.679, 0.791], [8.627, 8.465, 2.813], [9.533, 6.768, 0.782], [0.797, 7.415, 7.47], [6.466, 1.046, 4.858], [8.008, 4.353, 1.253], [3.81, 7.444, 6.706], [2.868, 2.842, 2.357], [2.781, 2.93, 5.083], [5.524, 3.473, 2.756], [0.024, 8.855, 1.326], [8.957, 0.441, 9.639], [5.249, 1.109, 9.152], [9.507, 3.164, 8.203], [9.507, 0.269, 1.269], [10.893, 9.069, 5.88], [8.846, 2.656, 5.637], [3.219, 1.716, 10.905], [1.195, 6.532, 0.415], [0.442, 2.992, 6.457], [10.273, 10.872, 3.399], [7.914, 2.672, 3.025], [4.181, 5.62, 4.704], [1.46, 9.434, 3.445], [4.424, 5.479, 2.126], [3.79, 6.954, 0.202], [10.055, 0.867, 7.183], [3.883, 10.205, 4.986], [9.944, 4.389, 10.497], [7.437, 1.758, 0.432], [6.313, 9.554, 2.908], [0.832, 1.84, 3.473], [7.391, 8.298, 5.081], [2.503, 6.235, 9.132], [3.692, 8.055, 2.93], [4.379, 8.785, 9.257], [6.315, 6.899, 3.012], [2.917, 4.404, 10.972], [7.506, 10.065, 0.52], [0.985, 0.566, 1.317], [0.289, 6.752, 2.825], [6.492, 7.559, 7.786], [2.549, 9.261, 0.209], [6.517, 4.199, 5.004], [5.303, 0.359, 1.077], [3.124, 2.929, 8.126], [2.352, 5.255, 6.713], [5.331, 3.165, 0.358]], "Si": [[1.467, 6.019, 7.929], [8.33, 0.48, 0.118], [2.888, 10.829, 6.189], [7.185, 8.245, 3.506], [3.877, 5.937, 6.213], [10.758, 1.18, 2.311], [2.543, 5.986, 10.732], [7.708, 6.479, 8.093], [1.898, 3.033, 3.745], [3.903, 8.573, 10.727], [10.961, 7.171, 1.304], [10.961, 5.53, 3.827], [10.604, 3.792, 9.202], [9.051, 3.639, 2.36], [6.096, 9.994, 1.352], [9.518, 10.749, 8.254], [6.277, 4.308, 6.648], [9.932, 2.44, 6.796]]}}, "run_times": ["melt and quench on the learned potential PET-MAD-S 1.6 (with VASP's single points, to correct its pressure), 6 runs (96 to 104 atoms): 4,679 to 5,391 s each on 4 vCPUs (AMD EPYC).", "r²SCAN+rVV10 relaxation in VASP, 6 runs (96 to 104 atoms): 183 to 563 s each on 16 vCPUs (AMD EPYC).", "r²SCAN response to a field in VASP, 4 runs (96 to 104 atoms): 742 to 1,303 s each on 16 vCPUs (AMD EPYC).", "r²SCAN+rVV10 force constants in VASP, 4 runs (96 to 104 atoms): 412 to 605 s each on 16 vCPUs (AMD EPYC, Intel Xeon).", "r²SCAN+rVV10 elastic constants in VASP, 6 runs (96 to 104 atoms): 475 to 1,056 s each on 16 vCPUs (AMD EPYC, Intel Xeon).", "HSE06 levels in VASP, 4 runs (96 to 104 atoms): 97 to 135 s each on 16 vCPUs (AMD EPYC).", "r²SCAN optical spectrum in VASP, 4 runs (96 to 104 atoms): 302 to 648 s each on 16 vCPUs (AMD EPYC, Intel Xeon).", "r²SCAN response to a field in VASP (again, by damped steps, as the Born charges had missed their sum rule) (104 atoms): 1,266 s on 16 vCPUs (Intel Xeon)."]}